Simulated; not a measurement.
{"formula": "CoPd2Se2", "space_group": "Ibam", "property": "phonon-limited electrical resistivity", "method": {"name": "An attempt at harmonic phonons and their coupling to the electrons by linear response in r²SCAN, without spin–orbit coupling, and then at the Boltzmann equation, whose result our own script scales to the converged plasma energy", "program": "dft", "known_error": "In our tests it gave 0.35 to 1.6 times the measured resistivities of 37 compounds, and typically 0.85 times."}, "notes": ["The remaining notes are on the crystal's structure and ground state.", "r²SCAN can give a metal moments that are too large, or that the real one lacks, and can choose the wrong order.", "r²SCAN puts the magnetic metals Cr, Fe and Co too low in energy beside many of their compounds, so this crystal's energy above the hull may be too high."], "caution": "Some of these results are doubtful; see the notes after them.", "structure": {"cell": {"a": 6.036, "b": 10.611, "c": 5}, "sites": [["Co", "4a", 0, 0, 0.25], ["Pd", "8j", 0.122, 0.3868, 0], ["Se", "8j", 0.2122, 0.141, 0]], "relaxed_in": "r²SCAN", "starting_structure": "a calculated one from the Materials Project"}, "values": {"resistivity_300K_microohm_cm": null}, "ground_state": {"method": "r²SCAN", "program": "dft", "energy_above_hull_meV_per_atom": 62, "magnetic_order": "antiferromagnetic"}, "notes_on_the_results": {"notes": ["No value is given. The ground state has moments, which a run in PBEsol didn't keep, and this calculation is of the crystal without them.", "The run's numbers follow all the same. They may be far off.", "The DFT code relaxed the crystal again in r²SCAN, where its volume is 1.0% smaller. Linear response gave its harmonic phonons and their coupling to the electrons, on a mesh that stands for a supercell 12 Å wide. The electrons' smearing of 0.4 eV, with which the phonons were calculated, can hide a weak charge-density wave. For the sums over the Fermi surface, the phonons and their coupling were interpolated onto a much denser mesh.", "By the Boltzmann equation, phonons give a perfect crystal 31.8 μΩ cm at 300 K, as the inverse of its mean conductivity. It is 37.5 along a, 24.4 along b and 37.4 along c.", "Carriers, in r²SCAN: a plasma energy of 3.08 eV, 0.48 states per eV per atom at the Fermi level, and a root mean square speed of 0.35 × 10⁶ m/s. The plasma energy is a root mean square over directions. It is 2.87 along a, 3.47 along b and 2.87 along c.", "Scattering: λ = 0.26, and λ_tr = 0.26 with each collision counted by how much it turns the current. Half of λ_tr comes from phonons under 13.3 meV. The lifetime, by Drude's formula, is 16.2 fs.", "In μΩ cm, the resistivity is 1207 λ_tr over the square of the plasma energy in eV, times 0.96 for how fully 300 K excites the phonons, and times 0.99 for the rest: the current favours the states that scatter least, and the bands change within kT of the Fermi level. With only the temperature and the phonons' excitation changed, as in Ziman's formula, it rises by 0.357% per K at 300 K, and falls to 5.53 μΩ cm at 77 K, where that formula errs high. Half of the resistivity at 77 K comes from phonons under 11.5 meV.", "The mean free path, weighted by the current, is 7.50 nm. A square wire 8 nm wide along b, the best of three directions at right angles, would have 34.0 μΩ cm, if its walls scatter every electron diffusely. Wires in other directions may differ: in our two tests on cubic metals, they gave up to 7% more in NiAl, and about twice as much in ReO₃.", "By Drude's formula, the resistivity is scaled from the plasma energy on the Fermi surface's mesh to the converged one. The mean free path isn't scaled, and its change with the mesh isn't given. With an eighth of the points on the mesh for the Fermi surface, the resistivity comes out within 1%, and the wire's differs by 1%. The full mesh's density of states is within 3% of the converged one. The phonons' own mesh wasn't refined. At q = (0, 0.5, 0.5) and q = (0.5, 0, 0.5) in the reciprocal axes of the cell that is given, where a distortion would double the primitive cell, the phonons are merely interpolated, so an instability there could be missed.", "The remaining notes are on the crystal's structure and ground state.", "A non-collinear magnetic order, of which none was calculated, is likely to be lower.", "In its magnetic order, a distortion shifts atoms by up to 0.01 Å, which is averaged out in the structure that is given."]}, "run_times": {"this_property": ["r²SCAN single point, 2 runs (10 atoms): 8 s (72 k-points) and 34 s (600 k-points) on 4 vCPUs (Intel Xeon).", "r²SCAN relaxation (10 atoms, 240 k-points, 6 steps): 10 s on 16 vCPUs (Intel Xeon).", "r²SCAN DFPT electron–phonon coupling with its ground state, Boltzmann resistivity and Eliashberg equations (10 atoms, 324 k-points, 12-point q-mesh, 6,144-point fine k- and q-mesh): 66 min on 60 vCPUs (Intel Xeon).", "Together these used 66 vCPU-hours."]}}